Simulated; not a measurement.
{"formula": "KGdCu2F8", "space_group": "I422", "property": "orbital make-up of the electronic states", "method": {"name": "r²SCAN+U (U = 3 eV on Cu), with Löwdin's projections of the states", "program": "our DFT code", "known_error": "In our tests on eleven compounds of Cr to Ni, VASP's U, which acts on other orbitals than our DFT code's, gave the d states 1 to 9 points more of the valence edge, in one made the lowest empty state another band's, and moved the d states' centre up by up to 0.4 eV and the anion's p down by up to 0.6 in the five where those were compared, while another choice of orbitals often changes a share by 10 to 60% of itself."}, "notes": ["Our DFT code projects the states on free atoms' orbitals, made orthogonal by Löwdin's method, and our own script averages over energy, so counts and shares are approximate.", "A shell's centre is the mean energy of the middle 80% of its filled states, over all its element's atoms, and its marks are the means around their 10% and 90% points. Its count includes its share of the bonds, so a formally empty shell has one too.", "What a shell has below the lowest energy that is counted, as in the 2s bands of N, O and F, is left out, so its count can be short.", "r²SCAN puts Gd's filled 4f states about 3 eV too high, and its empty ones too low.", "Energies are from the valence-band top, and states are counted down to −12 eV, or −17 for K 3p. A shell may have gaps between its marks, so its centre is a mean and needn't be a level. Weight in a distant band can pull a mark far out, and the centre too.", "The U lowers the filled states of the shell that it acts on and raises the empty ones, so these figures depend on its size.", "The shares of the highest filled and the lowest empty state are means over any states that are degenerate with them. Those within 0.3 eV can differ, since a flatter band nearby can outweigh that state.", "The rest of the states lies in shells that aren't named, such as most elements' outer s, or in no orbital, as between the atoms. Most metals' empty p shells aren't projected on, so their neighbours' counts and shares take in part of that weight.", "The d shell of Gd is wide enough to take in part of the neighbours' states, so its weight in the filled states can be too high.", "These states are calculated without spin–orbit coupling, which would split Gd 4f.", "The remaining notes are on the crystal's structure and ground state.", "In our tests on five chlorides and bromides, the gap in r²SCAN with a U was up to 1.5 eV too narrow. We have tested no fluoride, whose gap may be several eV too narrow.", "r²SCAN+U can choose the wrong magnetic order, or give one to a crystal that really has none."], "caution": "The crystal's structure or ground state is in some doubt; see the notes after the results.", "structure": {"cell": {"a": 5.667, "c": 10.363}, "sites": [["K", "2a", 0, 0, 0], ["Gd", "2b", 0, 0, 0.5], ["Cu", "4d", 0, 0.5, 0.25], ["F", "16k", 0.1463, 0.307, 0.6243]], "relaxed_in": "r²SCAN+U (U = 3 eV on Cu)", "starting_structure": "a calculated one, made by putting other elements into a structure from the Materials Project or the Crystallography Open Database and relaxing it with the learned potential PET-OMat"}, "values": {"filled_shells": {"K 3p": {"electrons_per_atom": 6.0, "centre_eV": -9.26, "lower_mark_eV": -9.3, "upper_mark_eV": -9.2}, "Gd 5d": {"electrons_per_atom": 0.9, "centre_eV": -2.81, "lower_mark_eV": -4.4, "upper_mark_eV": -1.2}, "Gd 4f": {"electrons_per_atom": 7.0, "centre_eV": -1.19, "lower_mark_eV": -1.9, "upper_mark_eV": -0.8}, "Cu 3d": {"electrons_per_atom": 9.1, "centre_eV": -2.25, "lower_mark_eV": -4.5, "upper_mark_eV": -0.5}, "F 2p": {"electrons_per_atom": 5.7, "centre_eV": -2.08, "lower_mark_eV": -3.9, "upper_mark_eV": -0.7}}, "shares_within_0.3_eV_of_the_valence_band_top_percent": {"F 2p": 66, "Cu 3d": 28, "Gd 4f": 3, "Gd 5d": 1, "the rest": 2}, "shares_within_0.3_eV_of_the_conduction_band_bottom_percent": {"Cu 3d": 76, "F 2p": 19, "Gd 5d": 1, "the rest": 3}, "shares_of_the_highest_filled_state_percent": {"F 2p": 68, "Cu 3d": 28, "Gd 4f": 1, "Gd 5d": 1, "the rest": 2}, "shares_of_the_lowest_empty_state_percent": {"Cu 3d": 76, "F 2p": 18, "Gd 5d": 2, "Gd 4f": 1, "the rest": 3}}, "ground_state": {"method": "r²SCAN+U", "program": "our DFT code", "energy_above_hull_meV_per_atom": 21, "magnetic_order": "antiferromagnetic", "kind_of_order_is_decided_in_this_method": false}, "notes_on_the_results": {"notes": ["The highest energy at which K 3p holds most of the states is −9.22 eV, and the next band begins 3.75 eV above that.", "The remaining notes are on the crystal's structure and ground state.", "The magnetic order is undecided, since the lowest states are too close to rank with confidence.", "The gap depends on the order: in r²SCAN+U and on the same k-points, another state, with a net moment of 9.0 μB per formula unit, has a gap that is 0.38 eV narrower.", "The electrons with a U may settle in several states, and this is the lowest that a search found in this cell."]}, "run_times": {"this_property": ["Our DFT code, r²SCAN+U single point with density of states (24 atoms, 75 k-points, 600-point k-mesh for the density of states, spin-polarised): 4.2 min on 16 vCPUs (Intel Xeon)."]}}